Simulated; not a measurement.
{"material": "amorphous Lu₀.₇Hf₀.₃O₁.₆₅ on GaN", "family": "amorphous insulators on GaN and silicon carbide", "design": {"channel": "GaN", "host": "Lu", "guest": "Hf", "share": 0.3, "nitrogen": 0}, "what": "one cell of amorphous Lu₀.₇Hf₀.₃O₁.₆₅", "formula": "Hf11Lu26O61", "method": "Quenched from the melt with the learned potential PET-MAD, which also gave the vibrations, and relaxed with its cell in r²SCAN (our DFT code). The gap with vibrations is from one snapshot, so its difference from the gap at rest is noisy. A gap is at Γ. It passes over one filled level for every 20 anions, and up to as many empty ones that are spread over fewer than ten atoms. The optical permittivity is from r²SCAN in VASP.", "check_against_measurements": {"summary": "Barriers for holes were compared with 18 photoemission values from three groups, mostly of simple oxides on GaN. A change of insulator within one group's values was 0.63 eV off, against 1.03 eV for predicting no change, but among the metal oxides alone it was hardly better than predicting no change. Barriers for electrons failed the same check (1.6 eV off, no better than no change), and oxynitrides, the interface's own dipole and the other properties are unchecked.", "properties": {"barrier for holes": {"bar": "missed, with an error in a change of 0.63 eV, where 0.5 was allowed and predicting no change gives 1.03", "least_change_taken_as_resolved": "0.65 eV"}}, "failed": {"barrier for electrons": "an error in a change of 1.63 eV, against a bar of 0.50 and 1.60 for predicting no change"}}, "known_limit": "Against 12 measured cases on GaN and SiC, ten of this method's conduction edges were within about 0.8 eV, as often high as low. MgO's was about 3 eV too low, and that of an oxide of Al and Ti 1.5 eV too high. So a change in the barrier for electrons between insulators was no better than predicting none.", "caveats": ["By our own rule, a cell is partly crystallised if its cations' strongest Bragg peak is over half a perfect crystal's. Glassy ones have 0.15 to 0.4 of it, and some lie between.", "The hybrid's gaps of these glasses can miss those of real films by about 2 eV either way. Silica's is 9.9 eV against a measured 8.9 (Afanas'ev and Stesmans, 2000), and MgO's barriers on GaN are 2.3 eV for holes and 0.1 for electrons, against a measured 1.2 and 2.8 (Supardan and colleagues, 2019)."], "quench_ps": 13.8, "partly_crystallised": false, "density_g_cm3": 9.141, "optical_permittivity_zz": 3.8, "gap_ev": {"r2scan": 4.114, "hse06": 5.246, "dielectric_dependent_pbe0": 6.107, "dielectric_dependent_pbe0_with_vibrations": 5.807}, "cations": {"Hf": {"anions_around": 6.091, "median_bond_angstrom": 2.081}, "Lu": {"anions_around": 6.077, "median_bond_angstrom": 2.239}}, "largest_force_left_ev_angstrom": 0.035, "structure_from_learned_potential": {"lattice_angstrom": [[11.071, 0.0, 0.0], [0.0, 11.071, 0.0], [0.0, 0.0, 11.071]], "sites_fractional": [["O", 0.306, 0.7572, 0.9571], ["Lu", 0.5738, 0.1001, 0.9781], ["O", 0.5056, 0.2647, 0.9053], ["O", 0.7668, 0.772, 0.8762], ["Lu", 0.342, 0.5284, 0.3793], ["Lu", 0.8296, 0.2556, 0.4324], ["O", 0.4933, 0.4101, 0.4556], ["Lu", 0.2407, 0.887, 0.3903], ["O", 0.7357, 0.5245, 0.0131], ["O", 0.1373, 0.1553, 0.6173], ["Hf", 0.9127, 0.2299, 0.9235], ["O", 0.6682, 0.2148, 0.5719], ["O", 0.9317, 0.4956, 0.2716], ["O", 0.4099, 0.9134, 0.5274], ["O", 0.4507, 0.186, 0.1297], ["Hf", 0.0451, 0.0106, 0.6646], ["Hf", 0.3187, 0.1161, 0.2348], ["Lu", 0.383, 0.3619, 0.043], ["O", 0.259, 0.7026, 0.47], ["Lu", 0.7923, 0.4048, 0.1676], ["O", 0.1419, 0.8052, 0.2397], ["O", 0.4073, 0.4837, 0.211], ["Lu", 0.5574, 0.5677, 0.1305], ["Hf", 0.0921, 0.4548, 0.9343], ["O", 0.1887, 0.0648, 0.3566], ["O", 0.2568, 0.7972, 0.6896], ["O", 0.6934, 0.8835, 0.3569], ["O", 0.2335, 0.0174, 0.1039], ["O", 0.7299, 0.9437, 0.5943], ["Lu", 0.0915, 0.7305, 0.585], ["Lu", 0.5023, 0.3093, 0.6284], ["O", 0.5349, 0.7518, 0.0693], ["Hf", 0.0295, 0.6584, 0.2318], ["O", 0.88, 0.7389, 0.1633], ["O", 0.2516, 0.2818, 0.2743], ["O", 0.9179, 0.0758, 0.7889], ["O", 0.4077, 0.9429, 0.271], ["O", 0.4273, 0.1597, 0.3919], ["O", 0.4013, 0.5903, 0.701], ["Lu", 0.7004, 0.8001, 0.1912], ["Lu", 0.3804, 0.9652, 0.7419], ["Hf", 0.4047, 0.7368, 0.5806], ["Hf", 0.6389, 0.3808, 0.9199], ["O", 0.0514, 0.5912, 0.0632], ["O", 0.9985, 0.8342, 0.7229], ["O", 0.1098, 0.5323, 0.5915], ["Lu", 0.0785, 0.3565, 0.2167], ["O", 0.684, 0.0315, 0.8272], ["Lu", 0.6539, 0.5463, 0.4421], ["Lu", 0.1461, 0.7964, 0.8586], ["O", 0.5959, 0.3761, 0.1207], ["O", 0.488, 0.6507, 0.4473], ["O", 0.9276, 0.5216, 0.8414], ["O", 0.1538, 0.5992, 0.8264], ["O", 0.2723, 0.3913, 0.8494], ["O", 0.7074, 0.3806, 0.3443], ["O", 0.7107, 0.9736, 0.079], ["Lu", 0.0571, 0.9508, 0.1366], ["Hf", 0.2517, 0.4988, 0.7072], ["O", 0.296, 0.3514, 0.6049], ["O", 0.1497, 0.5248, 0.3187], ["O", 0.6761, 0.1373, 0.3109], ["Hf", 0.004, 0.4932, 0.4494], ["O", 0.4905, 0.5078, 0.9532], ["O", 0.1883, 0.0073, 0.7922], ["Lu", 0.2145, 0.2291, 0.4625], ["O", 0.8983, 0.092, 0.5458], ["Hf", 0.7601, 0.105, 0.6803], ["Lu", 0.5434, 0.0007, 0.4074], ["O", 0.4399, 0.9769, 0.9275], ["O", 0.061, 0.2911, 0.8402], ["O", 0.8538, 0.4266, 0.53], ["O", 0.9126, 0.9897, 0.2684], ["O", 0.1946, 0.3807, 0.0646], ["Lu", 0.4571, 0.6801, 0.8787], ["O", 0.615, 0.4317, 0.7431], ["Lu", 0.8027, 0.4745, 0.7059], ["O", 0.8948, 0.2477, 0.2451], ["Lu", 0.2346, 0.2118, 0.7686], ["O", 0.0454, 0.3175, 0.4199], ["O", 0.7298, 0.6316, 0.6084], ["O", 0.07, 0.9085, 0.5075], ["O", 0.9558, 0.3629, 0.0425], ["O", 0.7849, 0.2874, 0.8048], ["Lu", 0.8686, 0.9183, 0.4407], ["Lu", 0.8423, 0.9427, 0.9229], ["Lu", 0.6992, 0.7908, 0.7015], ["Lu", 0.8804, 0.651, 0.9747], ["O", 0.0047, 0.8456, 0.9821], ["Hf", 0.802, 0.1042, 0.1798], ["O", 0.6755, 0.6207, 0.2673], ["O", 0.977, 0.6833, 0.4267], ["O", 0.5118, 0.801, 0.7296], ["O", 0.4067, 0.1477, 0.6975], ["Lu", 0.38, 0.8799, 0.078], ["O", 0.7441, 0.2279, 0.0309], ["Lu", 0.5409, 0.2943, 0.2964], ["O", 0.9383, 0.0837, 0.0382]]}, "structure_after_r2scan": {"lattice_angstrom": [[11.034, 0.302, -0.239], [0.302, 11.185, -0.198], [-0.239, -0.198, 11.04]], "sites_fractional": [["O", 0.3121, 0.7642, 0.9546], ["Lu", 0.579, 0.099, 0.9741], ["O", 0.4982, 0.2625, 0.9067], ["O", 0.7806, 0.7701, 0.8707], ["Lu", 0.3344, 0.5219, 0.3743], ["Lu", 0.8422, 0.2541, 0.4354], ["O", 0.4924, 0.4062, 0.4492], ["Lu", 0.2525, 0.8887, 0.3875], ["O", 0.7239, 0.5181, 0.0082], ["O", 0.1217, 0.1695, 0.6187], ["Hf", 0.9134, 0.2274, 0.9278], ["O", 0.6729, 0.2214, 0.5708], ["O", 0.9242, 0.5051, 0.271], ["O", 0.4143, 0.9023, 0.5294], ["O", 0.4549, 0.1845, 0.1359], ["Hf", 0.0497, 0.0182, 0.6643], ["Hf", 0.3302, 0.1203, 0.2447], ["Lu", 0.3805, 0.3628, 0.0463], ["O", 0.2595, 0.7057, 0.4639], ["Lu", 0.7866, 0.4064, 0.17], ["O", 0.1407, 0.804, 0.2422], ["O", 0.3818, 0.5073, 0.1986], ["Lu", 0.5399, 0.572, 0.1361], ["Hf", 0.0899, 0.4463, 0.9346], ["O", 0.1967, 0.069, 0.3544], ["O", 0.2604, 0.7953, 0.6917], ["O", 0.7002, 0.8815, 0.3506], ["O", 0.2417, 0.0247, 0.1083], ["O", 0.7087, 0.9504, 0.5832], ["Lu", 0.0991, 0.7414, 0.5746], ["Lu", 0.4964, 0.3029, 0.616], ["O", 0.5408, 0.7507, 0.0619], ["Hf", 0.03, 0.6631, 0.2303], ["O", 0.8746, 0.7347, 0.1531], ["O", 0.2593, 0.2898, 0.2919], ["O", 0.9184, 0.0734, 0.7913], ["O", 0.4168, 0.942, 0.2739], ["O", 0.4454, 0.1559, 0.4008], ["O", 0.3945, 0.5862, 0.6996], ["Lu", 0.6983, 0.7985, 0.1835], ["Lu", 0.3826, 0.9623, 0.7383], ["Hf", 0.4063, 0.7272, 0.5819], ["Hf", 0.6277, 0.377, 0.9181], ["O", 0.0491, 0.5831, 0.0659], ["O", 0.0007, 0.8441, 0.7141], ["O", 0.1112, 0.5449, 0.5858], ["Lu", 0.0769, 0.361, 0.2177], ["O", 0.687, 0.0271, 0.8214], ["Lu", 0.6524, 0.544, 0.439], ["Lu", 0.1449, 0.7878, 0.8573], ["O", 0.5849, 0.3814, 0.1304], ["O", 0.4828, 0.6423, 0.4428], ["O", 0.923, 0.507, 0.8388], ["O", 0.145, 0.5971, 0.8328], ["O", 0.2625, 0.392, 0.8525], ["O", 0.7133, 0.3778, 0.3467], ["O", 0.7176, 0.9748, 0.0762], ["Lu", 0.0713, 0.9588, 0.1417], ["Hf", 0.2469, 0.5015, 0.711], ["O", 0.2928, 0.3506, 0.6088], ["O", 0.1391, 0.5283, 0.323], ["O", 0.6958, 0.1362, 0.3177], ["Hf", 0.9914, 0.5045, 0.4489], ["O", 0.4795, 0.5065, 0.9528], ["O", 0.1969, 0.0183, 0.7857], ["Lu", 0.2067, 0.2312, 0.4692], ["O", 0.8934, 0.0836, 0.5482], ["Hf", 0.7587, 0.1046, 0.6794], ["Lu", 0.5547, 0.9907, 0.4276], ["O", 0.4456, 0.9799, 0.9254], ["O", 0.0608, 0.2781, 0.8501], ["O", 0.8535, 0.4331, 0.5331], ["O", 0.9217, 0.9873, 0.2691], ["O", 0.1917, 0.364, 0.0678], ["Lu", 0.4626, 0.6779, 0.8769], ["O", 0.6011, 0.4246, 0.7424], ["Lu", 0.7883, 0.4643, 0.7075], ["O", 0.9007, 0.2483, 0.2454], ["Lu", 0.2371, 0.2133, 0.7678], ["O", 0.042, 0.3291, 0.4222], ["O", 0.7148, 0.6282, 0.6148], ["O", 0.0861, 0.9187, 0.5056], ["O", 0.9504, 0.365, 0.0453], ["O", 0.7803, 0.283, 0.8061], ["Lu", 0.8763, 0.9124, 0.4322], ["Lu", 0.8529, 0.9399, 0.922], ["Lu", 0.7011, 0.7978, 0.6982], ["Lu", 0.8674, 0.6336, 0.9756], ["O", 0.0206, 0.8517, 0.9877], ["Hf", 0.8092, 0.1049, 0.1803], ["O", 0.6737, 0.6197, 0.266], ["O", 0.9648, 0.7027, 0.4242], ["O", 0.5163, 0.7932, 0.7325], ["O", 0.4066, 0.1404, 0.6869], ["Lu", 0.388, 0.8903, 0.0721], ["O", 0.7407, 0.2299, 0.0322], ["Lu", 0.5545, 0.2816, 0.3012], ["O", 0.9419, 0.0842, 0.0412]]}, "run_times": ["r²SCAN and HSE06 on the channel's crystal in our DFT code (4 atoms): 11 s on 16 vCPUs (Intel Xeon).", "melt, quench and vibrations of the glass with PET-MAD, 6 runs (98 atoms): 1,496 to 2,487 s each on 4 vCPUs (AMD EPYC, Intel Xeon).", "r²SCAN relaxation of the glass in our DFT code, 6 runs (98 atoms): 164 to 827 s each on 16 vCPUs (AMD EPYC, Intel Xeon).", "levels of the glass in our DFT code, once with HSE06 and twice with dielectric-dependent PBE0, 6 runs (98 atoms): 479 to 1,295 s each on 16 vCPUs (AMD EPYC, Intel Xeon).", "melt and quench of the insulator on the channel with PET-MAD, 10 runs (283 atoms): 950 to 2,119 s each on 16 vCPUs (AMD EPYC, Intel Xeon).", "r²SCAN relaxation of the stack in our DFT code, 10 runs (373 atoms): 383 to 967 s each on 16 vCPUs (AMD EPYC, Intel Xeon)."]}